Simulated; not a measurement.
{"material": "amorphous SiO₂/largely crystalline HfO₂ with an oxide layer of 75% Yb and 25% Be", "family": "dipole layers between amorphous silica and largely crystalline hafnia", "design": {"dopant": "Be", "codopant": "Yb", "share": 75}, "added_cations_1e14_per_cm2": {"Be": 1.81, "Yb": 5.44}, "method": "Learned potentials made this structure. NEP89 quenched the two films, and PET-MAD relaxed them, and then, with every mass set to 25 u, melted the middle of the stack at 5000 K, held it at 3200 K for 4.5 ps, cooled it to 1400 K in 9 ps and then to 100 K, and relaxed it. r²SCAN in VASP at 420 eV (PAW, Γ point, dipole correction) then relaxed it for up to 12 steps, towards 0.12 eV/Å. Atoms tagged 0 stayed where the potentials put them, and those tagged 2 moved as one body. A threshold shift is the vacuum step of a blank, which is the same stack with a layer of HfO₂, less this stack's. The learned potential is poor for open 4f shells, so it melted Lu in place of Yb, and only the DFT relaxation tells the two apart. There Yb is trivalent, with its 4f electrons held in the core, so their levels are left out of the gap. Our DFT code has no PAW file of Eu, Gd or Yb with 4f in the core, so VASP calculated these cells. The undoped ones are our DFT code's.", "check_against_measurements": "This method missed its check: for six elements, differences between mean shifts were 0.32 V off, where 0.25 was allowed and predicting no change gives 0.44. That supports a large change's direction, and not its size. The other quantities are unchecked. No measured shift was compared for Be. No measured shift was compared for Yb.", "limits": "There is no silicon channel, gate metal or fixed charge, and the layer was put at the interface by hand. The potentials have no explicit long-range electrostatics. PET-MAD's energies favour large dipoles more than r²SCAN's do, so it probably exaggerates differences between layers. The slab's free faces can set its gap. The melt's height is fixed by an assumed volume for each oxide, which the added thickness mostly repeats.", "note": "This is one small glass. Its step scatters from glass to glass by 0.6 to 1.2 V, depending on the layer, so only the mean of many is a prediction. A state's shares are of its weight inside VASP's PAW spheres, and another division would give other shares.", "zero_of_the_shifts": "The blank only adds HfO₂ to HfO₂, which should shift nothing, yet its vacuum step lies 0.26 ± 0.05 V from that of the stack with no layer, for an unknown cause. So the zero of these shifts is unsure by about that much, and those from the blank were mostly more negative than the measured ones.", "threshold_shift_of_all_cells_V": {"mean": -0.31, "standard_error": 0.082, "cells": 125, "mean_from_the_stack_with_no_layer": -0.051}, "r2SCAN": {"vacuum_step_hafnia_less_silica_eV": -1.952, "slab_gap_eV": 3.814, "highest_filled_state_shares": {"O": 0.95, "Si": 0.01, "Hf": 0.0, "Be": 0.0, "Yb": 0.04}, "lowest_empty_state_shares": {"O": 0.15, "Si": 0.0, "Hf": 0.85, "Be": 0.0, "Yb": 0.0}, "threshold_shift_V": 0.534, "largest_force_left_eV_per_angstrom": 0.12, "dopants": {"Be": {"effective_coordination_number": 3.4, "oxygen_bond_angstrom": 1.621, "share_of_its_oxygens_on_Si": 0.29, "share_of_its_oxygens_on_Hf": 0.71}, "Yb": {"effective_coordination_number": 5.04, "oxygen_bond_angstrom": 2.194, "share_of_its_oxygens_on_Si": 0.56, "share_of_its_oxygens_on_Hf": 0.59}}, "Si_O_Si_bridges": 40, "oxygens_on_one_Si": 16, "O_O_bonds": 0}, "structure_from_the_learned_potentials": {"cell_angstrom": [10.5, 10.5, 29.0], "elements": "O O O O O O Si O O O O O Si Si O O Si O O Si O O Si Si O O O Si O Si Si O O O O O Si O O O Si O O Si Si Si O Si Si Si Si Si O O Si Si O O O O O Si O O Si O O O O O O O Hf O Hf Hf O Hf Hf Hf O Hf O O O O O O O Hf Hf O Hf Hf O O O O Hf O O O Hf O O O O Hf O O O O O Hf O O O Hf Hf Hf O Hf O O O Hf Hf O O O O O O O O O O Hf Hf O O O Hf O O Be O O O Yb Be O O Yb O O Yb Yb Yb Yb O O O", "tags": "1101110100001111010000111111010101100110101000101111100111111001100000012111212122221221212121112122112121121112211121111222212211221222212111221111111111111111111", "positions_angstrom": [[10.306, 3.256, 11.128], [3.573, 1.57, 13.943], [5.738, 10.232, 6.467], [3.923, 6.178, 13.714], [2.699, 7.309, 11.645], [4.482, 2.555, 9.912], [6.43, 6.566, 7.696], [2.526, 3.268, 11.64], [1.25, 0.537, 7.58], [0.655, 1.933, 5.46], [3.642, 8.702, 6.906], [6.142, 5.999, 9.217], [8.311, 4.111, 13.268], [4.888, 6.438, 10.198], [10.062, 1.257, 9.225], [9.392, 5.184, 12.835], [0.728, 7.141, 8.097], [2.145, 1.677, 9.687], [9.621, 7.134, 5.55], [8.644, 1.46, 8.435], [10.139, 5.967, 7.854], [3.02, 0.403, 5.788], [3.926, 7.436, 12.671], [9.591, 1.275, 13.162], [3.834, 8.801, 13.592], [8.792, 1.232, 11.767], [8.775, 7.525, 13.93], [3.527, 6.001, 15.287], [0.461, 9.756, 5.355], [8.519, 10.095, 15.361], [0.999, 1.764, 8.617], [4.228, 5.033, 10.679], [2.16, 6.698, 7.444], [0.936, 7.418, 9.68], [7.74, 3.592, 11.846], [4.944, 6.432, 6.981], [1.363, 0.512, 5.964], [8.001, 2.515, 9.514], [9.412, 10.458, 14.045], [7.773, 0.113, 8.209], [3.702, 1.131, 9.731], [8.379, 9.39, 6.038], [9.011, 2.686, 13.956], [7.14, 9.61, 7.095], [4.124, 10.233, 6.845], [3.674, 7.267, 7.616], [5.05, 3.102, 12.414], [10.28, 2.947, 6.445], [1.249, 7.911, 11.202], [9.955, 6.563, 13.448], [5.133, 2.075, 13.672], [8.742, 2.654, 10.954], [0.967, 3.825, 13.59], [0.056, 8.493, 7.501], [9.87, 8.713, 6.048], [4.088, 3.512, 11.168], [3.882, 0.264, 11.047], [1.242, 9.467, 11.501], [0.348, 6.158, 14.79], [0.316, 6.434, 18.122], [0.713, 1.476, 12.793], [9.252, 5.818, 6.498], [8.962, 2.128, 6.983], [5.193, 7.239, 11.61], [1.042, 3.035, 12.203], [9.746, 4.379, 5.854], [3.961, 7.389, 9.211], [6.796, 8.162, 7.759], [7.65, 5.815, 6.903], [4.055, 0.388, 8.338], [0.745, 3.134, 7.76], [7.109, 9.274, 15.138], [5.222, 6.652, 22.115], [5.187, 4.224, 19.573], [5.202, 0.491, 18.357], [8.665, 5.64, 18.024], [5.221, 2.768, 23.588], [6.972, 8.323, 19.489], [3.471, 4.064, 23.218], [1.649, 0.613, 17.658], [1.722, 2.768, 23.591], [6.972, 9.315, 23.216], [10.472, 0.285, 21.83], [6.971, 2.814, 21.634], [2.722, 4.604, 15.592], [5.224, 8.02, 23.586], [5.221, 10.46, 23.64], [5.25, 9.503, 19.876], [3.469, 2.813, 21.633], [10.403, 2.797, 19.574], [3.471, 9.314, 23.216], [6.824, 9.777, 18.038], [6.969, 4.064, 23.218], [0.665, 4.112, 15.48], [8.604, 1.571, 19.978], [6.899, 4.48, 17.68], [3.471, 0.286, 21.826], [10.317, 1.405, 18.079], [8.719, 6.65, 22.116], [10.475, 8.064, 21.63], [1.863, 7.01, 19.986], [3.558, 2.082, 17.912], [10.472, 9.312, 23.217], [1.744, 1.694, 19.898], [3.472, 5.536, 21.829], [8.717, 6.809, 19.894], [5.252, 1.718, 19.997], [1.721, 6.65, 22.114], [8.855, 9.308, 19.447], [0.957, 9.228, 18.423], [8.109, 1.01, 16.066], [8.722, 8.019, 23.587], [8.721, 10.461, 23.645], [6.91, 3.144, 19.526], [5.001, 5.998, 16.03], [2.536, 7.199, 15.772], [10.472, 2.812, 21.636], [8.531, 0.39, 18.145], [10.465, 7.971, 19.547], [3.282, 3.324, 19.515], [9.473, 4.131, 16.651], [5.222, 1.401, 22.116], [3.472, 8.063, 21.631], [1.721, 5.21, 23.641], [5.221, 5.21, 23.643], [5.144, 5.825, 18.158], [1.721, 1.4, 22.118], [8.723, 2.769, 23.591], [5.18, 6.936, 19.994], [6.13, 0.825, 13.73], [8.718, 5.21, 23.644], [6.97, 5.536, 21.828], [4.186, 7.686, 17.802], [6.975, 8.065, 21.63], [1.721, 8.018, 23.585], [6.974, 0.288, 21.828], [1.722, 10.459, 23.644], [3.6, 8.384, 19.522], [10.47, 4.064, 23.22], [3.357, 10.058, 18.288], [3.188, 5.148, 18.392], [6.895, 1.869, 17.986], [8.723, 1.401, 22.119], [10.469, 5.536, 21.83], [1.403, 2.368, 16.247], [1.718, 5.682, 18.917], [5.487, 2.939, 15.053], [9.435, 9.502, 16.563], [5.009, 0.222, 16.198], [0.384, 7.805, 16.297], [6.06, 0.004, 15.028], [1.838, 10.007, 16.013], [8.887, 6.861, 16.484], [3.653, 9.011, 16.07], [1.326, 4.228, 19.508], [7.454, 4.747, 14.475], [2.665, 10.457, 12.645], [7.274, 6.971, 15.231], [7.467, 3.097, 16.028], [3.504, 2.599, 15.832], [8.803, 4.083, 19.463], [6.911, 6.957, 18.021], [0.246, 7.177, 12.219]]}, "structure_after_r2SCAN": {"cell_angstrom": [10.5, 10.5, 29.0], "elements": "O O O O O O Si O O O O O Si Si O O Si O O Si O O Si Si O O O Si O Si Si O O O O O Si O O O Si O O Si Si Si O Si Si Si Si Si O O Si Si O O O O O Si O O Si O O O O O O O Hf O Hf Hf O Hf Hf Hf O Hf O O O O O O O Hf Hf O Hf Hf O O O O Hf O O O Hf O O O O Hf O O O O O Hf O O O Hf Hf Hf O Hf O O O Hf Hf O O O O O O O O O O Hf Hf O O O Hf O O Be O O O Yb Be O O Yb O O Yb Yb Yb Yb O O O", "tags": "1101110100001111010000111111010101100110101000101111100111111001100000012111212122221221212121112122112121121112211121111222212211221222212111221111111111111111111", "positions_angstrom": [[10.239, 3.346, 11.046], [3.532, 1.657, 13.848], [5.738, 10.232, 6.467], [3.863, 6.262, 13.63], [2.659, 7.448, 11.62], [4.432, 2.623, 9.838], [6.43, 6.566, 7.696], [2.467, 3.335, 11.564], [1.25, 0.537, 7.58], [0.655, 1.933, 5.46], [3.642, 8.702, 6.906], [6.142, 5.999, 9.217], [8.241, 4.236, 13.166], [4.897, 6.466, 10.187], [10.057, 1.267, 9.226], [9.321, 5.306, 12.718], [0.728, 7.141, 8.097], [2.133, 1.657, 9.694], [9.621, 7.134, 5.55], [8.644, 1.46, 8.435], [10.139, 5.967, 7.854], [3.02, 0.403, 5.788], [3.906, 7.535, 12.611], [9.514, 1.387, 13.076], [3.825, 8.895, 13.553], [8.7, 1.346, 11.696], [8.673, 7.618, 13.845], [3.427, 6.103, 15.189], [0.461, 9.756, 5.355], [8.439, 10.19, 15.248], [0.999, 1.764, 8.617], [4.167, 5.102, 10.652], [2.16, 6.698, 7.444], [0.921, 7.438, 9.67], [7.669, 3.718, 11.747], [4.944, 6.432, 6.981], [1.363, 0.512, 5.964], [7.97, 2.567, 9.435], [9.33, 10.559, 13.94], [7.773, 0.113, 8.209], [3.707, 1.165, 9.706], [8.379, 9.39, 6.038], [8.939, 2.811, 13.866], [7.14, 9.61, 7.095], [4.124, 10.233, 6.845], [3.674, 7.267, 7.616], [5.006, 3.182, 12.328], [10.28, 2.947, 6.445], [1.212, 8.028, 11.149], [9.868, 6.677, 13.357], [5.09, 2.17, 13.585], [8.671, 2.762, 10.877], [0.888, 3.934, 13.493], [0.056, 8.493, 7.501], [9.87, 8.713, 6.048], [4.03, 3.574, 11.095], [3.914, 0.341, 11.05], [1.219, 9.594, 11.394], [0.247, 6.246, 14.698], [0.232, 6.564, 17.975], [0.638, 1.576, 12.718], [9.252, 5.818, 6.498], [8.962, 2.128, 6.983], [5.186, 7.301, 11.583], [0.976, 3.128, 12.117], [9.746, 4.379, 5.854], [3.961, 7.389, 9.211], [6.796, 8.162, 7.759], [7.65, 5.815, 6.903], [4.055, 0.388, 8.338], [0.745, 3.134, 7.76], [7.023, 9.374, 15.043], [5.137, 6.795, 21.937], [5.101, 4.342, 19.415], [5.118, 0.615, 18.22], [8.574, 5.754, 17.891], [5.136, 2.911, 23.411], [6.874, 8.452, 19.325], [3.386, 4.207, 23.041], [1.553, 0.718, 17.525], [1.637, 2.912, 23.413], [6.888, 9.458, 23.038], [10.387, 0.428, 21.652], [6.886, 2.958, 21.456], [2.62, 4.711, 15.484], [5.139, 8.163, 23.408], [5.136, 10.604, 23.463], [5.153, 9.624, 19.714], [3.385, 2.956, 21.456], [10.313, 2.924, 19.402], [3.387, 9.458, 23.038], [6.742, 9.914, 17.918], [6.884, 4.207, 23.041], [0.577, 4.21, 15.374], [8.524, 1.697, 19.823], [6.822, 4.61, 17.55], [3.387, 0.43, 21.649], [10.23, 1.504, 17.949], [8.635, 6.794, 21.939], [10.39, 8.208, 21.452], [1.77, 7.127, 19.833], [3.507, 2.222, 17.785], [10.387, 9.455, 23.04], [1.658, 1.837, 19.746], [3.388, 5.68, 21.652], [8.629, 6.932, 19.74], [5.187, 1.845, 19.849], [1.636, 6.794, 21.936], [8.764, 9.413, 19.282], [0.88, 9.378, 18.338], [8.028, 1.11, 15.945], [8.637, 8.162, 23.41], [8.636, 10.604, 23.468], [6.821, 3.27, 19.367], [4.896, 6.098, 15.936], [2.444, 7.316, 15.652], [10.388, 2.955, 21.459], [8.445, 0.507, 18.014], [10.368, 8.093, 19.39], [3.196, 3.465, 19.358], [9.399, 4.234, 16.559], [5.138, 1.544, 21.938], [3.388, 8.207, 21.454], [1.636, 5.353, 23.464], [5.136, 5.354, 23.465], [5.067, 5.948, 18.035], [1.636, 1.544, 21.94], [8.638, 2.913, 23.413], [5.092, 7.072, 19.839], [6.112, 0.945, 13.653], [8.633, 5.353, 23.467], [6.885, 5.68, 21.651], [4.111, 7.825, 17.659], [6.89, 8.208, 21.453], [1.636, 8.162, 23.407], [6.889, 0.432, 21.65], [1.638, 10.603, 23.466], [3.505, 8.522, 19.359], [10.386, 4.208, 23.042], [3.265, 10.198, 18.154], [3.11, 5.293, 18.261], [6.815, 1.993, 17.841], [8.639, 1.545, 21.942], [10.384, 5.68, 21.653], [1.327, 2.485, 16.135], [1.628, 5.813, 18.764], [5.414, 3.051, 14.965], [9.364, 9.604, 16.446], [4.933, 0.329, 16.082], [0.283, 7.892, 16.159], [5.992, 0.111, 14.933], [1.751, 10.123, 15.886], [8.804, 6.96, 16.357], [3.564, 9.133, 15.936], [1.231, 4.346, 19.317], [7.39, 4.863, 14.384], [2.617, 10.555, 12.577], [7.164, 7.078, 15.127], [7.398, 3.204, 15.918], [3.423, 2.709, 15.714], [8.718, 4.196, 19.316], [6.819, 7.084, 17.866], [0.197, 7.349, 12.195]]}, "run_times": ["melt and quench of 2 cells with the learned potential PET-MAD, 64 runs (163 atoms): 3,358 to 9,322 s each on 4 vCPUs (AMD EPYC).", "r²SCAN relaxation in VASP, 128 runs (163 atoms): 1,114 to 22,033 s each on 16 vCPUs (AMD EPYC, Intel Xeon).", "HSE06 single point in VASP, 4 runs (163 atoms): 1,211 to 2,397 s each on 16 vCPUs (AMD EPYC, Intel Xeon)."]}